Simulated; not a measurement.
{"film": "amorphous In–Ga–Zn oxide (In:Ga:Zn = 1:3:2)", "defect": "one added H", "method": "Plane-wave PAW DFT in VASP 6.6.1, with the potentials In_d, Ga_d_GW, Zn, O and H, at 450 eV, in a periodic amorphous cell of about 72 metal atoms, made self-consistent at the one k-point (¼, ¼, ¼). Each run begins with a rough one in PBEsol, which in a charged cell gives a BRMIX warning, as it starts from neutral atoms. Every run is a single point at a structure that r²SCAN relaxed in our DFT code, in a cell that a learned potential had quenched. A defect's structure is a minimum from a search about one site. It needn't be the lowest there, nor its charge the stable one. The cell has one defect for about 100 O, and a uniform background cancels any charge. Its O are matched to the perfect film's by the least movement, which also names any vacant site, and a distance from the defect is from the nearest of that site and its H. r²SCAN and LAK are meta-GGAs, and HSE06 is a screened hybrid. A shift is a core electron's binding energy, as XPS sees it, less its element's mean in the perfect cell. An initial-state shift has no hole, and is that of the depth of r²SCAN's 1s level, for the metals too. A shift with the hole comes from the cost in total energy of taking an electron from one atom's O 1s, In 3d, Ga 2p or Zn 2p shell and out of the cell, while the valence electrons relax, without spin, and the atoms and the other core electrons are held. That cost less the 1s level's depth is set against its mean over eight O, or two atoms of that metal, drawn at random from the perfect cell, and the difference is added to the initial-state shift. A defect's cell is aligned with the perfect one on the levels of the half of the atoms that lie furthest from the defect. The atoms described are any hydroxyl's O, the nearest metal to any H on metal and, where electrons are trapped, the nearby metal or pair of metals whose spheres gain most s electrons in r²SCAN. Beside an H, those must also match the metals that hold the electrons in our DFT code. If that leaves no O or no metal, the most changed one is added, which is that within 4 Å whose 1s level the defect moves most, up or down. In, Ga and Zn count as bonded to O within 2.65, 2.35 and 2.5 Å, and to H within 2.45, 2.2 and 2.25, and H to O within 1.3.", "film's_making": "The film is modelled by 8 cubic, periodic and stoichiometric cells of 168 atoms, with no surface and no hydrogen of their own. A learned potential cooled each from a melt, at 10 K/ps from 1,900 to 700 K, at no pressure. r²SCAN relaxed the cells to zero pressure, though a cube keeps a shear stress of about 1 GPa, and aged them: it put a vacancy (neutral, and +2) or a proton at each O, or a hydride beside each metal atom, relaxed, undid that and relaxed again, and kept any form that was over 0.04 eV lower with no O–O or metal–metal bond. A wider search can still find lower ones. A sputtered or ALD film isn't made so, and its structure may differ.", "known_errors": "An initial-state shift can have the wrong sign beside a defect: in our first 450 or so defects, r²SCAN's hole added 0.4 to 1.0 eV at a hydroxyl, and took 0.3 to 1.0 eV from a metal with trapped electrons, 0.2 ± 0.1 from a hydride's metal and 0.1 ± 0.2 from an O beside a vacancy. Beside a charged defect that was alone, with no free carriers, the shifts would be roughly 0.2 eV higher for each positive charge and lower for each negative one, which can be 100% of them, and that isn't added. The few drawn atoms leave the zero of the shifts with a hole unsure by about 0.04 eV, or 8% of a shift of 0.5 eV. In five defects' cells, a cutoff of 600 eV or four k-points moved r²SCAN's shifts by at most 0.01 eV, or 2% of their mean size. Between gases, such shifts were within about 5% of those of PySCF with all electrons, though each metal had only two or three gases. No larger cell was tried, and no second code has repeated a film.", "lab_check": "Against hydroxyls' measured O 1s shifts in eight crystalline hydroxides and oxyhydroxides, r²SCAN's were 14% (0.16 eV) off on average, mostly too small, which passes our bar of 25%. LAK's and HSE06's were 12% off. In amorphous InGaZnO₄, ZnGa₂O₄ and ZnAl₂O₄, seven separations of O 1s from a metal's line, less the same in that metal's own oxide, were 92% (0.23 eV) off in r²SCAN, which misses that bar, though the sources themselves scatter by 0.1 to 0.3 eV. The shifts of metal–metal bonds in GaSe and InSe had the right sign and were 33% too small, but are too few for a test. No shift at a vacancy or a hydride was checked.", "series": "XPS shifts: added H atoms in amorphous In–Ga–Zn oxide (In:Ga:Zn = 1:3:2)", "cell": {"name": "cell 5, site 123", "atoms_with_no_defect": "In12 Ga36 Zn24 O96", "side_Å": 12.89, "film's_density_g/cm³": 5.48}, "charge": "−1", "hydrogen_is": "a hydroxyl", "atoms_within_4_Å_of_the_defect_or_described_below,_by_their_numbers_in_this_cell,_xyz_in_Å": "H 168: 0.00 0.00 0.00; O 136: 0.77 0.36 -0.46; O 128: -1.83 -0.93 -0.79; Ga 31: 1.58 1.77 0.51; Zn 66: 0.10 1.59 -2.14; Ga 34: -0.92 -1.31 -2.37; O 76: -1.49 2.24 -1.11; O 145: -0.21 -2.39 1.76; O 143: 2.21 -2.19 0.27; In 6: -3.05 0.67 -0.29; O 123: -0.09 -2.77 -1.58; In 3: -1.43 -2.85 0.14; O 118: 0.03 -0.05 -3.22; O 108: 2.80 0.48 1.63; Ga 45: 3.29 -0.69 0.30; O 106: 1.10 3.02 -1.03; Ga 23: 0.07 2.63 2.25; O 91: 3.28 0.47 -1.14; O 107: -3.17 -0.01 1.75; Ga 35: 1.56 -2.84 1.90; Ga 38: -0.51 3.84 -0.22", "about_this_form": ["Its H is bonded as at charge +1, and metals nearby trap the two further electrons. Except in Ga-rich films with no In, such forms nearly always lie over their site's form at +1 in HSE06, even with the Fermi level at the conduction edge.", "The film doesn't go back once this defect is undone, so its changes include a lasting rearrangement."], "atoms": [{"line": "O 1s of atom 136", "is": "a hydroxyl's O", "neighbours_(and_how_many_O_each_metal_has)": "Ga at 1.89 Å (4 O), Zn at 2.19 Å (5 O); H at 0.966 Å", "from_the_defect_Å": 0.97, "in_the_perfect_film": "Ga at 1.86 Å (5 O), Ga at 1.86 Å (5 O), Ga at 2.05 Å (6 O)", "moved_from_there_Å": 2.29, "initial-state_shift_in_r²SCAN_eV": -0.21, "of_which_the_change_from_the_perfect_film_eV": 0.11, "shift_with_the_hole_eV": {"r²SCAN": 0.44, "LAK": 0.54, "HSE06": 0.44}}, {"line": "Ga 2p of atom 23", "is": "a metal with a share of the trapped electrons", "neighbours": "O at 1.89, 1.90 and 1.99 Å; nearest metal Ga at 2.45 Å", "from_the_defect_Å": 3.46, "in_the_perfect_film": "O at 1.86, 1.89, 1.90, 2.00 and 2.08 Å; nearest metal Ga at 2.90 Å", "moved_from_there_Å": 0.73, "s_electrons_gained_in_r²SCAN": 0.18, "initial-state_shift_in_r²SCAN_eV": 0.26, "of_which_the_change_from_the_perfect_film_eV": 0.07, "shift_with_the_hole_eV": {"r²SCAN": -0.17, "LAK": -0.16, "HSE06": -0.19}}, {"line": "Ga 2p of atom 31", "is": "a metal with a share of the trapped electrons", "neighbours": "O at 1.89, 1.91, 2.04 and 2.10 Å; nearest metal Ga at 2.45 Å", "from_the_defect_Å": 2.42, "in_the_perfect_film": "O at 1.86, 1.86, 1.91, 2.06 and 2.07 Å; nearest metal Ga at 2.90 Å", "moved_from_there_Å": 0.43, "s_electrons_gained_in_r²SCAN": 0.06, "initial-state_shift_in_r²SCAN_eV": 0.07, "of_which_the_change_from_the_perfect_film_eV": -0.1, "shift_with_the_hole_eV": {"r²SCAN": -0.34, "LAK": -0.32, "HSE06": -0.39}}], "other_atoms_within_4_Å": {"columns": "the atom (and its neighbours), its distance from the defect in Å, its initial-state shift in r²SCAN, and the change in that from the perfect film, in eV", "rows": ["O 128 (In2Ga) 2.20 0.23 0.17", "Zn 66 (5 O, was 4 O) 2.67 -0.52 -0.46", "Ga 34 (4 O) 2.86 0.00 -0.01", "O 76 (InGaZn2) 2.91 -0.41 -0.17", "O 145 (InGaZn) 2.98 0.08 0.07", "O 143 (Ga3) 3.12 0.56 -0.18", "In 6 (5 O) 3.14 0.36 0.13", "O 123 (InGa2) 3.19 0.05 -0.01", "In 3 (5 O) 3.19 0.53 0.10", "O 118 (Ga2Zn) 3.22 0.06 -0.30", "O 108 (In2Ga2) 3.28 0.31 -0.16", "Ga 45 (4 O) 3.37 0.06 -0.36", "O 106 (InGa2Zn) 3.38 -0.20 0.07", "O 91 (Ga2Zn, was Ga3Zn) 3.50 -0.24 -0.97", "O 107 (InGaZn) 3.62 0.26 0.01", "Ga 35 (4 O) 3.76 0.22 -0.05", "Ga 38 (5 O, was 6 O) 3.88 0.24 0.20"]}, "initial-state_shifts_in_r²SCAN_of_the_cell's_95_O_other_than_a_hydroxyl's": {"mean_change_from_the_perfect_film_of_the_10_within_4_Å_eV": -0.15, "greatest_eV": {"here": 0.83, "at_the_same_sites_in_the_perfect_film": 1.03}, "number_over_+0.8_eV": {"here": 1, "at_the_same_sites_in_the_perfect_film": 2}}, "rough_addition_to_the_shifts_beside_the_defect_if_it_were_alone,_with_no_background_or_free_carriers,_as_a_point_charge_in_the_film's_calculated_static_permittivity_eV": -0.23, "mean_seconds_for_one_hole_on_16_vCPUs,_with_the_last_two_starting_from_r²SCAN's_orbitals": {"the start in PBEsol": 255, "r²SCAN": 442, "LAK": 392, "HSE06": 2669}, "run_times": ["r²SCAN ground state, with core levels and field gradients, in VASP, 2 runs (168 to 169 atoms): 504 to 748 s each on 16 vCPUs (AMD EPYC, Intel Xeon).", "single points with a core hole in r²SCAN, then LAK, then HSE06, in VASP, 3 runs (169 atoms): 3,335 to 4,017 s each on 16 vCPUs (AMD EPYC, Intel Xeon).", "LAK ground state, with core levels and field gradients, in VASP (169 atoms): 889 s on 16 vCPUs (AMD EPYC).", "HSE06 ground state, with core levels and field gradients, in VASP (169 atoms): 3,905 s on 16 vCPUs (AMD EPYC)."]}